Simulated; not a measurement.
{"formula": "Ba2Pd6GaSb", "space_group": "R-3m", "property": "orbital make-up of the electronic states", "method": {"name": "r²SCAN, with Löwdin's projections of the states", "program": "our DFT code", "known_error": "In our tests on 61 crystals, our DFT code and VASP agreed within 0.05 eV on a centre and 1 point on a share nine times in ten, but another choice of orbitals often changes a share by 10 to 60% of itself, and typically moves a centre by 0.1 eV, or by 0.3 for an early metal's d and 0.7 for a metal's p."}, "notes": ["Our DFT code projects the states on free atoms' orbitals, made orthogonal by Löwdin's method, and our own script averages over energy, so counts and shares are approximate.", "A shell's centre is the mean energy of the middle 80% of its filled states, over all its element's atoms, and its marks are the means around their 10% and 90% points. Its count includes its share of the bonds, so a formally empty shell has one too.", "Energies are from the Fermi level, and states are counted down to −12 eV, or −17 for Ba 5p, Ga 4s, Ga 4p, Sb 5s and Sb 5p. A shell may have gaps between its marks, so its centre is a mean and needn't be a level. Weight in a distant band can pull a mark far out, and the centre too.", "Densities of states are of both spins, and are converged to about 5%, except beside narrow peaks and in dips. Those at the Fermi level are averaged over about 0.1 eV, so beside a steep edge they take in its tail.", "The rest of the states lies in shells that aren't named, such as most elements' outer s, or in no orbital, as between the atoms. Most metals' empty p shells aren't projected on, so their neighbours' counts and shares take in part of that weight.", "The empty d shell of Ba is projected on for the shares, and not for the counts.", "The d shell of Ba is wide enough to take in part of the neighbours' states, so its weight at the Fermi level can be too high.", "These states are calculated without spin–orbit coupling, which would split Ba 5p and Sb 5p."], "caution": "Some of these results are doubtful; see the notes after them.", "structure": {"cell": {"a": 6.884, "c": 17.133}, "sites": [["Ba", "6c", 0, 0, 0.2796], ["Pd", "18h", 0.1313, 0.8687, 0.1137], ["Ga", "3a", 0, 0, 0], ["Sb", "3b", 0, 0, 0.5]], "relaxed_in": "r²SCAN", "starting_structure": "a calculated one from the Alexandria database"}, "values": {"filled_shells": {"Ba 5p": {"electrons_per_atom": 6.0, "centre_eV": -13.56, "lower_mark_eV": -13.7, "upper_mark_eV": -13.4}, "Pd 4d": {"electrons_per_atom": 9.5, "centre_eV": -2.42, "lower_mark_eV": -3.9, "upper_mark_eV": -1.2}, "Ga 4s": {"electrons_per_atom": 1.2, "centre_eV": -6.72, "lower_mark_eV": -7.3, "upper_mark_eV": -3.0}, "Ga 4p": {"electrons_per_atom": 2.2, "centre_eV": -2.45, "lower_mark_eV": -4.8, "upper_mark_eV": -0.5}, "Sb 5s": {"electrons_per_atom": 1.5, "centre_eV": -10.12, "lower_mark_eV": -10.3, "upper_mark_eV": -6.1}, "Sb 5p": {"electrons_per_atom": 3.8, "centre_eV": -3.14, "lower_mark_eV": -5.2, "upper_mark_eV": -0.3}}, "states_at_the_fermi_level_per_eV_per_atom": 0.16, "mean_states_per_eV_per_atom_in_ranges_from_the_fermi_level": {"−1.5 to 0 eV": 0.91, "−0.3 to 0 eV": 0.64, "0 to 0.3 eV": 0.056, "0 to 1.5 eV": 0.32}, "shares_at_the_fermi_level_percent": {"Pd 4d": 52, "Sb 5p": 21, "Ba 5d": 9, "Ga 4p": 5, "the rest": 13}, "states_at_the_fermi_level_per_eV_per_atom_of_its_element": {"Ba 5d": 0.073, "Pd 4d": 0.14, "Ga 4s": 0.002, "Ga 4p": 0.081, "Sb 5s": 0.002, "Sb 5p": 0.34}}, "ground_state": {"method": "r²SCAN", "program": "our DFT code", "energy_above_hull_meV_per_atom": 64, "magnetic_order": "none"}, "notes_on_the_results": {"notes": ["Averaged over about 0.1 eV, the curve that gives the ranges' means has 0.361 at its own Fermi level, so the figures at the Fermi level depend much on how the states are smeared and sampled.", "Within 1.5 eV of the Fermi level the density of states, per eV and atom and averaged over about 0.1 eV, is highest (2.62) at the lower end of that range. Within 1.5 eV of the Fermi level it is lowest (0.055) at +0.15 eV."]}, "run_times": {"this_property": ["Our DFT code, r²SCAN single point with density of states, 2 runs (10 atoms, 7×7×7 k-mesh, 12×12×12 k-mesh for the density of states): 19 to 32 s each on 16 vCPUs (AMD EPYC).", "Of these, the runs added for the analysis of the shells (methods run: r²SCAN) used 8.5 vCPU-minutes.", "Of these, the runs added for the analysis of the Fermi level (methods run: r²SCAN) used 5.1 vCPU-minutes.", "A calculation may also rest on runs that weren't added for it."]}}